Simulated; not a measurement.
{"formula": "RbLiCrO4", "space_group": "P31c", "property": "elastic stiffness", "method": {"name": "r²SCAN, from the stresses under strains of about 1% with the atoms relaxed, at 0 K", "program": "dft", "known_error": "In our tests of r²SCAN on semiconductors and insulators without moments, the bulk modulus was typically 6% from the measured one (167 crystals), and the shear modulus 4%, mostly too high (57)."}, "notes": ["The constants are the independent ones, in Voigt's notation, with x along a and y in the plane of a and b.", "The first three moduli are a polycrystal's, as Hill's means of Reuss's and Voigt's bounds, and they give the sound speeds and the Debye temperature. The hydrostatic bulk modulus is a single crystal's, in the limit of zero pressure. The minimum conductivity is Cahill's estimate of what vibrations alone would carry in the same solid fully disordered, at high temperature, and isn't the crystal's.", "An elastically stable crystal can still have unstable vibrations.", "The remaining notes are on the crystal's structure and ground state.", "In a chromate or an alkali metal's vanadate, the gap in r²SCAN can be too wide, as four were by 15 to 23% in our tests."], "values": {"bulk_modulus_GPa": 32.6, "shear_modulus_GPa": 14.9, "young_modulus_GPa": 38.7, "poisson_ratio": 0.3, "elastically_stable": true, "elastic_constants_GPa": {"C11": 44.7, "C12": 24.7, "C13": 22.6, "C33": 68.1, "C44": 20.9, "C15": 3.6}, "density_g_per_cm3": 3.02, "hydrostatic_bulk_modulus_GPa": 32.2, "bulk_modulus_bounds_GPa": [32.2, 33.0], "shear_modulus_bounds_GPa": [13.5, 16.2], "universal_anisotropy_index": 1.0, "bulk_over_shear_modulus": 2.2, "young_moduli_along_x_y_z_GPa": [27.9, 27.9, 53.4], "linear_compressibilities_along_x_y_z_per_TPa": [12.3, 12.3, 6.53], "longitudinal_sound_speed_km_per_s": 4.16, "transverse_sound_speed_km_per_s": 2.22, "mean_sound_speed_km_per_s": 2.48, "debye_temperature_K": 291, "minimum_lattice_thermal_conductivity_W_per_m_K": 0.74}, "structure": {"cell": {"a": 5.365, "c": 9.187}, "sites": [["Rb", "2a", 0, 0, 0], ["Li", "2b", "1/3", "2/3", 0.1849], ["Cr", "2b", "1/3", "2/3", 0.7966], ["O", "2b", "1/3", "2/3", 0.9753], ["O", "6c", 0.0371, 0.3841, 0.7397]], "relaxed_in": "r²SCAN", "starting_structure": "a calculated one from the Materials Project"}, "ground_state": {"method": "r²SCAN", "program": "dft", "energy_above_hull_meV_per_atom": 0, "magnetic_order": "none"}, "run_times": {"this_property": ["r²SCAN relaxation in a fixed cell for the elastic constants, 5 runs (14 atoms, 96 k-points): from 24 s to 85 s (both of those: 5 steps) on 4 vCPUs, summing to 3.9 min."]}}